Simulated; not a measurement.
{"material": "amorphous Al₆₃Zr₂₇Hf₁₀ oxide", "nominal_atomic_percent": {"Al": 23.46, "Hf": 3.72, "O": 62.76, "Zr": 10.06}, "how_its_cells_were_made": "The learned potential PET-MAD-S 1.6 cooled 6 melts of about 102 atoms (starting temperature 3600 to 4300 K) at 79 to 94 K/ps, with its pressure corrected to DFT's, to 45% of their starting temperature, and then to 300 K in a few ps. VASP, in r²SCAN+rVV10 without spin, then relaxed each glass's atoms and volume at 0 K. Springs kept the hot anions from pairing. So fast a quench leaves more disorder than a real glass has, and the composition may really crystallise or unmix.", "cell": "Number 4 of 6. One cell's values scatter about the glass's.", "atoms_in_the_cell": {"Al": 24, "Hf": 4, "O": 64, "Zr": 10}, "structure": {"method": "A learned potential's quench, last relaxed in r²SCAN+rVV10 by our DFT code.", "cubic_cell_side_angstrom": 10.484, "positions_angstrom": {"Al": [[6.13, 7.53, 9.96], [9.26, 8.53, 7.91], [3.23, 10.09, 10.26], [4.72, 5.08, 0.27], [4.53, 2.24, 0.61], [6.28, 1.58, 4.13], [3.4, 2.23, 3.53], [3.87, 8.95, 5.29], [5.57, 6.06, 5.09], [9.26, 0.25, 2.71], [2.25, 4.53, 1.78], [1.73, 9.99, 3.31], [9.88, 9.51, 5.46], [5.31, 9.6, 7.82], [4.3, 3.46, 6.19], [6.83, 6.61, 2.47], [9.48, 4.87, 2.78], [0.66, 8.94, 0.76], [6.81, 1.9, 7.17], [7.39, 0.19, 9.67], [0.2, 7.75, 2.96], [5.41, 3.77, 2.91], [9.07, 6.7, 0.19], [10.4, 3.73, 0.17]], "Hf": [[5.86, 10.16, 1.69], [3.74, 6.38, 7.85], [3.69, 7.45, 2.45], [6.86, 8.85, 4.61]], "O": [[1.58, 9.52, 9.93], [8.45, 2.55, 7.37], [7.83, 0.49, 1.74], [1.7, 8.05, 1.96], [7.53, 3.78, 9.77], [4.94, 2.66, 4.57], [6.93, 2.77, 3.02], [5.71, 3.8, 1.16], [5.84, 3.34, 7.18], [3.23, 5.83, 1.08], [10.12, 0.73, 6.08], [8.76, 10.02, 8.59], [9.32, 3.5, 1.52], [3.57, 3.69, 2.57], [3.8, 9.97, 8.61], [5.95, 10.44, 3.72], [5.2, 5.62, 9.12], [8.3, 5.89, 1.76], [0.2, 3.13, 9.02], [5.59, 6.64, 1.01], [0.6, 8.95, 4.24], [3.14, 1.31, 10.44], [2.08, 1.14, 3.88], [6.47, 8.39, 2.54], [9.0, 5.44, 7.59], [6.82, 5.81, 6.31], [9.78, 7.96, 1.33], [9.94, 7.54, 9.16], [3.99, 3.57, 10.03], [7.6, 6.63, 9.62], [3.29, 2.43, 7.22], [0.42, 3.22, 5.9], [5.33, 7.92, 8.41], [1.59, 3.49, 0.55], [2.33, 4.8, 8.22], [4.23, 5.28, 6.1], [2.69, 6.27, 3.75], [8.65, 1.47, 10.01], [7.5, 6.94, 4.19], [0.23, 8.92, 6.98], [8.81, 4.4, 4.43], [6.4, 0.5, 8.15], [5.7, 5.4, 3.42], [10.12, 6.38, 3.81], [0.51, 6.05, 6.24], [5.44, 9.52, 6.07], [2.73, 3.34, 4.99], [2.68, 10.22, 6.03], [6.01, 1.25, 0.18], [8.68, 9.68, 4.07], [8.49, 8.3, 6.25], [3.28, 9.18, 3.6], [4.96, 7.63, 4.51], [0.4, 10.26, 1.99], [2.08, 7.24, 8.63], [7.27, 1.45, 5.52], [10.29, 5.44, 10.33], [1.35, 1.02, 8.05], [6.67, 9.2, 10.38], [3.26, 7.88, 6.57], [4.1, 9.17, 1.01], [9.64, 1.7, 3.55], [0.84, 4.5, 2.88], [4.53, 1.43, 2.26]], "Zr": [[1.78, 1.64, 6.0], [9.14, 2.5, 5.2], [0.52, 5.83, 8.35], [9.8, 1.38, 8.28], [8.81, 6.13, 5.62], [1.5, 5.04, 4.77], [2.05, 9.19, 7.75], [2.36, 2.79, 9.1], [7.12, 4.93, 8.3], [7.57, 2.62, 0.95]]}}, "density": {"method": "The volume that VASP's r²SCAN+rVV10 gave after the learned potential's quench.", "known_error": "It was 4% from the measured density (root mean square) in 45 oxide glasses and dense films.", "g_per_cm3": 4.75}, "thermal_conductivity": {"method": "Calculated by the harmonic theory of Allen and Feldman, in r²SCAN+rVV10 without spin, by our plane-wave PAW DFT code. That relaxed the cell's atoms again at its volume, to 0.003 eV/Å, and found its force constants by perturbation theory, at 500 eV and Γ. They were interpolated to 4×4×4 wavevectors, with the long-ranged forces of the Born charges. A mode's diffusivity sums its couplings to the others by the heat flux, and we gave that sum's delta function a Gaussian's standard deviation of 1.4 meV, which is four spacings of the lower half of the modes. The modes have Bose–Einstein statistics, and the structure is frozen at every temperature. Anharmonicity, the long free paths of sound waves, any electrons' heat and a film's interfaces are left out.", "known_error": "It usually reads low, and it failed its check on films. For about 55 bulk oxide glasses at room temperature, it gave a median 0.8 of the measured value, and 0.65 to 1.1 for eight in ten. About a quarter of those were measured as diffusivities, which we multiplied by our own heat capacities. For 19 oxide and nitride films the median was 0.8 too, but that range was 0.5 to 1.6, and it predicted the changes between one laboratory's films no better than assuming none. In–Zn and In–Ga–Zn oxides read 0.45 to 0.75, and no oxide of Hf or Zr could be checked. Other temperatures are nearly unchecked, and the cold values can be much lower still, as Si₃N₄'s was at 100 K.", "at_300_k_w_per_m_k": 1.1, "along_x_y_and_z_at_300_k_w_per_m_k": [1.09, 1.06, 1.14], "by_temperature_w_per_m_k": {"100 K": 0.437, "150 K": 0.672, "200 K": 0.856, "250 K": 0.994, "300 K": 1.1, "400 K": 1.23, "500 K": 1.3, "600 K": 1.35}}, "dielectric_response": {"method": "Perturbation theory in r²SCAN+rVV10 by our DFT code, on a shifted 2×2×2 mesh, with the ions' part from the harmonic modes at Γ. One soft mode can dominate that part in a cell.", "known_error": "These weren't themselves checked against measurements. In 356 oxide cells both constants were a median 2% above those of a method in VASP, whose static constant erred by about 25% against measured oxides. That one was 1.6 to 1.8 times too high for five of nine films with much La or Zr, and only 0.4 to 0.6 of the four highest measured constants, those of Nb₂O₅, SrTa₂O₆, LaLuO₃ and a bismuth borate.", "electronic_dielectric_constant": 3.59, "static_dielectric_constant": 13.8, "mean_born_charges_e": {"Al": 2.9, "Hf": 4.81, "O": -2.14, "Zr": 4.8}}, "run_times": ["r²SCAN+rVV10 relaxation, perturbation theory with a field and Allen–Feldman sums in our DFT code (102 atoms): 577 s on 16 vCPUs (AMD EPYC)."]}